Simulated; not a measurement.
{"formula": "BaCeAgS3", "space_group": "Cmcm", "property": "relaxed structure and formation energy", "method": {"name": "r²SCAN+rVV10", "program": "dft", "known_error": "On compounds with a large volume per atom in our tests, it missed measured formation enthalpies by 0.06 eV per atom and volumes by 1.7% on average. Its competing phases and elements may have used any of our builds. Put on one zero, their energies agreed within 0.13 meV per atom in nine of ten, but about one magnetic run in fifty ended in another state."}, "notes": ["A learned potential took the relaxation's first steps, and DFT finished it. No distortion of lower symmetry was looked for, except any that an order of spins or orbitals brings, so the crystal may be unstable against one.", "The hull is built from a list of measured and predicted phases of these elements, in the same method. Most of those were relaxed by a learned potential and then loosely by DFT, which in a few left the potential's cell as it was.", "In our tests the cohesive energies of 22 transition metals missed by 0.4 eV per atom on average, and a compound carries its elements' errors in proportion.", "A label such as S1 counts that element's sites, in the structure's order.", "r²SCAN leaves the 4f electron of trivalent Ce at the Fermi level, which can make an insulator a metal. A partly filled 4f shell has several states in r²SCAN, and a calculation can end in one that is up to 0.1 eV per atom above the lowest.", "Its gap is called direct or indirect in the zone of the magnetic cell, which is twice as large as the crystal's primitive cell and folds its bands.", "Beside the open 4f shell of trivalent Ce, Eu or Yb, the gap in r²SCAN+rVV10 usually opens at the 4f levels, and was 4 to 8 times too narrow in our tests on five oxides.", "r²SCAN+rVV10 can choose the wrong magnetic order, or give one to a crystal that really has none.", "The moment on Ce is the spin alone, without the orbital moment, which opposes the spin and is usually larger."], "caution": "Some of these results are doubtful; see the notes after them.", "structure": {"cell": {"a": 4.219, "b": 13.645, "c": 10.609}, "sites": [["Ag", "4c", 0, 0.4712, 0.25], ["Ba", "4c", 0, 0.7471, 0.25], ["Ce", "4a", 0, 0, 0], ["S", "4c", 0, 0.0786, 0.25], ["S", "8f", 0, 0.3624, 0.0586]], "relaxed_in": "r²SCAN+rVV10", "before_relaxation": {"source": "a calculated one from the Open Quantum Materials Database", "space_group": "Cmcm", "cell": {"a": 4.239, "b": 13.923, "c": 10.779}, "sites": [["Ag", "4c", 0, 0.4704, 0.25], ["Ba", "4c", 0, 0.7469, 0.25], ["Ce", "4a", 0, 0, 0], ["S", "4c", 0, 0.0799, 0.25], ["S", "8f", 0, 0.3623, 0.0605]]}}, "values": {"formation_energy_eV_per_atom": -1.913, "energy_above_hull_meV_per_atom": 0, "cohesive_energy_eV_per_atom": 5.07, "band_gap_eV": 0.67, "gap_is_direct": false, "least_direct_gap_eV": 0.68, "density_g_per_cm3": 5.24, "volume_Å3_per_atom": 25.45, "magnetic_order": "antiferromagnetic", "kind_of_order_is_decided_in_this_method": false, "net_moment_μB_per_formula_unit": 0.0, "dimensions_of_bonding": 3, "is_polar": false, "nearest_neighbours_Å": {"Ag–S": 2.52, "Ce–S": 2.86, "Ba–S": 3.12}, "neighbours": {"Ag": "4 S (2 at 2.52 and 2 at 2.57 Å) and 4 Ce at 3.41 Å [AgS₄ tetrahedron]", "Ba": "8 S (2 at 3.12, 4 at 3.32 and 2 at 3.60 Å)", "Ce": "6 S (2 at 2.86 and 4 at 2.89 Å) and 4 Ag at 3.41 Å [CeS₆ octahedron, angles 86 to 94°]", "S1": "2 Ag at 2.57 Å (110° apart), 2 Ce at 2.86 Å and 2 Ba at 3.12 Å", "S2": "1 Ag at 2.52 Å, 2 Ce at 2.89 Å and 3 Ba (2 at 3.32 and 1 at 3.60 Å)"}, "shortest_distances_of_other_pairs_Å": {"Ag–Ba": 3.71}, "lowest_mixture_of_other_formulas": [{"formula": "Ba2CeAg2S5", "space_group": "C2/m", "share_of_atoms": 0.556, "formation_energy_eV_per_atom": -1.697, "structure_is_by_analogy": true}, {"formula": "BaCe2S4", "space_group": "Pnma", "share_of_atoms": 0.389, "formation_energy_eV_per_atom": -2.45, "structure_is_by_analogy": true}, {"formula": "Ag", "share_of_atoms": 0.056}], "energy_above_that_mixture_meV_per_atom": -17}, "notes_on_the_results": {"notes": ["Through its 4 S, Ag shares edges with 3 Ba and 4 Ce, and corners with 2 Ag (Ag–S–Ag 110°) and 4 Ba. Through its 8 S, Ba shares faces with 2 Ba, edges with 3 Ag, 4 Ba and 6 Ce, and corners with 4 Ag and 4 Ce. Through its 6 S, Ce shares edges with 4 Ag, 6 Ba and 2 Ce, and corners with 4 Ba and 2 Ce (Ce–S–Ce 136°).", "The formation energy is relative to fcc Ag, bcc Ba, fcc Ce and orthorhombic S₈.", "Another structure of this formula, one built by analogy with a form of BaTbAgS₃, in space group C2/m, lies 33 meV per atom above the crystal.", "The magnetic order is undecided, since the states that were compared may fill their orbitals differently."]}, "run_times": {"relaxation_and_ground_state": ["The learned potential PET-MAD, first guess at the structure, which DFT may not use (12 atoms): 19 s on 4 vCPUs (AMD EPYC).", "r²SCAN+rVV10 single point, 4 runs (12 atoms, 48 k-points, spin-polarised): from 3.8 min to 7.7 min (light settings) on 4 vCPUs (Intel Xeon), summing to 20 min.", "r²SCAN+rVV10 single point, 6 runs (spin-polarised): from 48 s (24 atoms, 24 k-points, light settings) to 1.9 min (12 atoms, 192 k-points) on 16 vCPUs (Intel Xeon), summing to 8.2 min.", "r²SCAN+rVV10 relaxation (12 atoms, 81 k-points, spin-polarised, 7 steps): 92 s on 16 vCPUs (AMD EPYC).", "r²SCAN+rVV10 single point (12 atoms, 48 k-points, light settings): 17 s on 4 vCPUs (Intel Xeon).", "r²SCAN+rVV10 single point, 4 runs (24 atoms, spin-polarised): from 21 s (24 k-points, light settings) to 91 s (72 k-points) on 16 vCPUs (Intel Xeon), summing to 2.7 min.", "r²SCAN+rVV10 relaxation (24 atoms, 72 k-points, spin-polarised, 5 steps): 1.9 min on 16 vCPUs (Intel Xeon).", "r²SCAN+rVV10 single point with band energies, 2 runs (24 atoms, 72 k-points, spin-polarised): 55 s (bands at 15 k-points) and 2.5 min (bands at 90 k-points) on 16 vCPUs (Intel Xeon).", "Together these used 6.1 vCPU-hours."]}}